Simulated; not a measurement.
{"formula": "Mo2C", "space_group": "P-31m", "property": "relaxed structure and formation energy", "method": {"name": "r²SCAN", "program": "our DFT code", "known_error": "On alloys and other crystals with few anions or none in our tests, it missed measured formation enthalpies by 0.05 eV per atom and volumes by 1.5% on average. Its competing phases and elements may have used one too. Put on one zero, their energies agreed within 0.13 meV per atom in nine of ten, but about one magnetic run in fifty ended in another state."}, "notes": ["A learned potential took the relaxation's first steps, and DFT finished it. No distortion of lower symmetry was looked for, except any that an order of spins or orbitals brings, so the crystal may be unstable against one.", "The hull is built from a list of measured and predicted phases of these elements, in the same method. Most of those were relaxed by a learned potential and then loosely by DFT, which in a few left the potential's cell as it was.", "In our tests the cohesive energies of 22 transition metals missed by 0.4 eV per atom on average, and a compound carries its elements' errors in proportion.", "The states at the Fermi level are averaged over about 0.1 eV.", "A label such as C1 counts that element's sites, in the structure's order.", "The formation energy is relative to bcc Mo and graphite."], "structure": {"cell": {"a": 5.214, "c": 4.756}, "sites": [["Mo", "6k", 0.3333, 0, 0.2485], ["C", "1a", 0, 0, 0], ["C", "2d", "1/3", "2/3", 0.5]], "relaxed_in": "r²SCAN", "before_relaxation": {"source": "a calculated one from the Open Quantum Materials Database", "space_group": "P-31m", "cell": {"a": 5.241, "c": 4.775}, "sites": [["Mo", "6k", 0.3328, 0, 0.2492], ["C", "1a", 0, 0, 0], ["C", "2d", "1/3", "2/3", 0.5]]}}, "values": {"formation_energy_eV_per_atom": -0.113, "energy_above_hull_meV_per_atom": 19, "cohesive_energy_eV_per_atom": 6.41, "band_gap_eV": 0.0, "states_at_fermi_level_per_eV_per_atom": 0.64, "unenhanced_sommerfeld_coefficient_mJ_per_K2_per_mol_of_atoms": 1.51, "density_g_per_cm3": 9.07, "volume_Å3_per_atom": 12.44, "magnetic_order": "none", "dimensions_of_bonding": 3, "is_polar": false, "nearest_neighbours_Å": {"Mo–C": 2.1}, "neighbours": {"Mo": "3 C (1 at 2.10 and 2 at 2.11 Å) and 12 Mo (3 at 2.93, 3 at 2.96 and 6 at 3.01 Å)", "C1": "6 Mo at 2.10 Å [CMo₆ octahedron]", "C2": "6 Mo at 2.11 Å [CMo₆ octahedron]"}, "lowest_mixture_of_other_formulas": [{"formula": "MoC", "space_group": "P-6m2", "share_of_atoms": 0.667, "formation_energy_eV_per_atom": -0.159, "structure_is_from": "the Materials Project"}, {"formula": "Mo", "share_of_atoms": 0.333}], "energy_above_that_mixture_meV_per_atom": -7}, "measured": ["Measured on Mo2C (alpha-Mo2C, orthorhombic, Pbcn): Sommerfeld coefficient 2.27 mJ/(K²·mol of atoms) (polycrystal, nominal composition Mo0.65C0.35, calorimetry).", "Measured on Mo2C (α-Mo2C, orthorhombic, carbon ordered, Pbcn): Sommerfeld coefficient 2.27 mJ/(K²·mol of atoms).", "Measured on MoC0.5 (alloy, β, hexagonal, P63/mmc): band gap 0 eV (a metal, no gap).", "Measured on Mo2C (β, hexagonal, P63/mmc): cohesive energy 7.18 eV per atom (atomization energy from thermochemical data at 298 K).", "Measured on Mo2C (phase not stated): density 9.18 g/cm³ (pycnometry).", "Measured on Mo2C (hexagonal, P63/mmc): density 9.12 g/cm³.", "Measured on Mo2C (hexagonal, P63/mmc): density 8.9 g/cm³.", "Measured on Mo2C (β, hexagonal, P63/mmc): formation enthalpy -46 kJ/mol, or -0.159 eV/atom (298 K).", "Measured on Mo2C (phase not stated): formation enthalpy -11 kcal/mol, or -0.159 eV/atom (298 K, combustion calorimetry).", "Measured on Mo2C (cph metal sublattice): formation enthalpy -46 kJ/mol (298 K)."], "repeats": [{"of": "relaxation and ground state", "report": ["VASP relaxed Mo₂C again in r²SCAN, from our DFT code's structure but with its own starting spins, with VASP's own PAW files and energies of the elements. Our DFT code's values are in brackets.", "It has space group P-31m, with a = 5.214 Å (5.214 Å), c = 4.758 Å (4.756 Å).", "Formation energy: −0.117 eV per atom (−0.113).", "Volume: 12.45 Å³ per atom (12.44).", "Gap: 0.00 eV (0.00)."], "run_times": {"this_calculation": ["The learned potential PET-OMat, finite-difference Hessian to precondition DFT's relaxation, 2 runs (9 atoms): 10 s each on 4 vCPUs (AMD EPYC)."]}}], "notes_on_the_results": {"notes": ["The crystal lies 19 meV per atom above another structure of this formula, one from the Materials Project in space group Pbcn. That structure has a formation energy of −0.132 eV per atom and 12.4 Å³ per atom, and is listed with 12 atoms in its primitive cell. On its own mesh of k-points, that structure's gap is zero in r²SCAN. The Materials Project or the COD lists a sample in that space group.", "No lower state came from starting with parallel or opposed spins."]}, "run_times": {"relaxation_and_ground_state": ["Our DFT code, r²SCAN single point, 12 runs: from 4 s (9 atoms, 324 k-points, light settings) to 28 s (9 atoms, 324 k-points, spin-polarised, light settings) on 4 vCPUs, summing to 2.8 min.", "Our DFT code, r²SCAN relaxation, 2 runs (9 atoms): 16 s (392 k-points, 5 steps) and 16 s (1,100 k-points, 4 steps) on 4 vCPUs.", "Our DFT code, r²SCAN single point with band energies (9 atoms, 8×8×8 k-mesh, bands at 266 k-points): 14 s on 4 vCPUs (Intel Xeon 6975P-C).", "Together these used 14 vCPU-minutes."]}}